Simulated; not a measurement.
{"formula": "RbLuMgSe3", "space_group": "Cmcm", "property": "spin–orbit splittings at the band edges", "method": {"name": "r²SCAN with spin–orbit coupling", "program": "dft", "known_error": "In our tests on 11 semiconductors with no atom heavier than tellurium, r²SCAN's split-off energies were typically 5% under the measured ones (in Carrier and Wei, arXiv:cond-mat/0403409), while its gaps are usually too narrow, and its spin splittings have had only one test against measurement (Sakano et al., arXiv:1205.3005)."}, "notes": ["The bands, and so the gap, were made self-consistent with spin–orbit coupling, with no atom moved.", "The crystal has an inversion, which with time reversal keeps every level twofold, so no band's spins are split.", "Coordinates of k are in the reciprocal axes of the conventional cell.", "The remaining notes are on the crystal's structure and ground state.", "The gap in r²SCAN+rVV10 is typically 20 to 30% too narrow, by our tests."], "caution": "Some of these results are doubtful; see the notes after them.", "values": {"r²SCAN_gap_without_the_coupling_eV": 2.88, "r²SCAN_gap_with_the_coupling_eV": 2.77, "valence_top_at": "Γ", "conduction_bottom_at": "zone-boundary point k = (0, 1, 0)", "valence_spin_splitting_meV": 0, "valence_spin_splitting_coefficient_α_eV_Å": 0, "conduction_spin_splitting_meV": 0, "conduction_spin_splitting_coefficient_α_eV_Å": 0}, "structure": {"cell": {"a": 4.151, "b": 15.085, "c": 10.892}, "sites": [["Rb", "4c", 0, 0.2586, 0.25], ["Lu", "4a", 0, 0, 0], ["Mg", "4c", 0, 0.5398, 0.25], ["Se", "4c", 0, 0.9405, 0.25], ["Se", "8f", 0, 0.3773, 0.5505]], "relaxed_in": "r²SCAN+rVV10", "starting_structure": "a calculated one from the Open Quantum Materials Database"}, "ground_state": {"method": "r²SCAN+rVV10", "program": "dft", "energy_above_hull_meV_per_atom": 38, "magnetic_order": "none"}, "notes_on_the_results": {"notes": ["Without the coupling, the valence edge at Γ has three levels within 114 meV. With it, the second pair of levels there lies 72 meV lower than the first, and the third 192 meV lower. The closest fit to one threefold level has a split-off energy of 133 meV. That doesn't count as a value, since without the coupling another level lies only 88 meV beyond them, and may be among those pairs.", "Without the coupling, the conduction edge isn't a threefold level that lies clear of the other bands, so it gets no split-off energy."]}, "run_times": {"this_property": ["r²SCAN single point, 2 runs (12 atoms): 21 s (48 k-points) and 34 s (120 k-points) on 4 vCPUs (Intel Xeon).", "r²SCAN single point with band energies (12 atoms, 48 k-points, bands at 52 k-points): 12 s on 16 vCPUs (Intel Xeon).", "r²SCAN single point with band energies (12 atoms, 48 k-points, bands at 8 k-points): 27 s on 4 vCPUs (Intel Xeon).", "r²SCAN+SOC single point with band energies (12 atoms, 48 k-points, with a search for the band edges over many further k-points): 31 s on 16 vCPUs (Intel Xeon).", "Together these used 17 vCPU-minutes."]}}